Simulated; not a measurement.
{"formula": "Ca4BiSbI2", "space_group": "P2/m", "property": "refractive index and optical absorption", "method": {"name": "r²SCAN with spin–orbit coupling, by independent particles, with the shift that would give HSE06's gap without the coupling, and without excitons, local fields or phonons", "program": "dft", "known_error": "In our tests it missed 15 measured gaps of compounds of Tl, Pb or Bi by 0.4 eV on average, mostly too low, and eight refractive indices were 4% too high."}, "notes": ["Each transition is smeared by 0.1 eV, which limits how well an onset is placed.", "The remaining notes are on the crystal's structure and ground state.", "Without spin–orbit coupling, the gap in r²SCAN+rVV10 of a compound of Pb, Bi or Po can be far wider than the real one, as it is in PbTe and Bi₂Te₃.", "With spin–orbit coupling a gap in r²SCAN+rVV10 is usually too narrow, so it needn't be nearer the real one than the gap without."], "caution": "Some of these results are doubtful; see the notes after them.", "values": {"refractive_index_at_long_wavelengths": 2.57, "electronic_permittivity": 6.62, "refractive_index_at_589_nm": 3.08, "refractive_index_at_589_nm_by_polarisation": {"perpendicular to the bc plane": 2.91, "along b": 3.15, "along c": 3.17}, "birefringence_at_long_wavelengths": 0.061, "birefringence_at_589_nm": 0.263, "abbe_number": null, "onset_of_direct_absorption_at_1_per_μm_eV": 1.76, "onset_above_band_gap_eV": 0.51, "onset_of_direct_absorption_at_10_per_μm_eV": 2.31, "direct_absorption_at_589_nm_per_μm": 5.7, "efficiency_of_an_ideal_solar_cell_0.5_μm_thick_by_direct_absorption_percent": 20.1}, "structure": {"cell": {"a": 7.931, "b": 4.627, "c": 8.016, "beta": 109.69}, "sites": [["Ca", "2m", 0.209, 0, 0.7338], ["Ca", "2n", 0.2103, 0.5, 0.2394], ["Bi", "1a", 0, 0, 0], ["Sb", "1f", 0, 0.5, 0.5], ["I", "1e", 0.5, 0.5, 0], ["I", "1g", 0.5, 0, 0.5]], "relaxed_in": "r²SCAN+rVV10", "starting_structure": "a calculated one from the Alexandria database"}, "ground_state": {"method": "r²SCAN+rVV10", "program": "dft", "energy_above_hull_meV_per_atom": 23, "magnetic_order": "none"}, "notes_on_the_results": {"notes": ["Every transition is moved up by 0.29 eV, which without the coupling would make the least direct gap 1.61 eV, as in HSE06. The coupling narrows r²SCAN's least direct gap by 0.36 eV, to 0.96 eV, which the shift makes 1.25 eV. It narrows r²SCAN's band gap by 0.36 eV, and the same change turns the 1.61 eV in HSE06 into 1.24 eV.", "Direct absorption that is under 1 per μm, but can still matter in a thick piece, begins at the least direct gap of 1.25 eV.", "Some polarisation reaches 1 per μm at 1.72 eV, and at 1.83 eV all of them do, a spread of 0.11 eV. The first polarisation lies along b and the last nearly perpendicular to the bc plane, 90° apart.", "Up to 8 eV, the mean ε₂, smoothed by 0.1 eV, has peaks of 7.6 at 3.9 eV and 5.3 at 7.8 eV.", "Light of 589 nm lies above the direct gap, so the index there is the real part of a complex one, which we haven't tested and which can change fast with the wavelength. The mean index rises by 0.1329 from 656 to 486 nm, for an Abbe number of 15.6, which doesn't count, since the crystal absorbs at or near those wavelengths.", "Sunlight (AM1.5G) offers 37.8 mA/cm² above the band gap of 1.24 eV, of which a film 500 nm thick on a mirror, with no reflection at its front, absorbs 23.4. With only the radiative loss of a perfect absorber with that gap, a film's efficiency would be 20.1%.", "Without the coupling, by the same functional and shift, absorption would reach 1 per μm at 2.06 eV, which is 0.45 eV above its band gap of 1.61 eV; the spread between polarisations would be 0.22 eV; at 589 nm the absorption would be 1.1 per μm and the index 3.09; a film's efficiency would be 17.5%."]}, "run_times": {"this_property": ["r²SCAN single point, 2 runs (8 atoms): 5 s (32 k-points) and 12 s (128 k-points) on 4 vCPUs (AMD EPYC).", "r²SCAN single point with band energies, 3 runs (8 atoms, 32 k-points): from 6 s (bands at 11 k-points) to 48 s (bands at 96 k-points) on 4 vCPUs, summing to 74 s.", "HSE06 single point with band energies (8 atoms, 54 k-points, bands at 5 k-points): 22 s on 16 vCPUs (Intel Xeon).", "r²SCAN+SOC single point with band energies (8 atoms, 32 k-points, with a search for the band edges over many further k-points): 10 s on 16 vCPUs (Intel Xeon).", "r²SCAN+SOC single point with independent-particle optics (8 atoms, 128 k-points, 1,024-point k-mesh for the optics, 240 bands): 8.0 min on 16 vCPUs (Intel Xeon).", "r²SCAN single point with independent-particle optics (8 atoms, 128 k-points, 1,024-point k-mesh for the optics, 120 bands): 55 s on 16 vCPUs (Intel Xeon).", "r²SCAN single point with independent-particle optics (8 atoms, 54 k-points, 120 bands, k·p interpolation between the k-points): 2.2 min on 4 vCPUs (Intel Xeon).", "Together these used 2.8 vCPU-hours."]}}